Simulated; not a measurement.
{"material": "amorphous SiO₂/largely crystalline HfO₂ with an oxide layer of 75% Pa and 25% Eu", "family": "dipole layers between amorphous silica and largely crystalline hafnia", "design": {"dopant": "Pa", "codopant": "Eu", "share": 25}, "added_cations_1e14_per_cm2": {"Eu": 1.81, "Pa": 5.44}, "method": "Learned potentials made this structure. NEP89 quenched the two films, and PET-MAD relaxed them, and then, with every mass set to 25 u, melted the middle of the stack at 5000 K, held it at 3200 K for 4.5 ps, cooled it to 1400 K in 9 ps and then to 100 K, and relaxed it. r²SCAN in VASP at 420 eV (PAW, Γ point, dipole correction) then relaxed it for up to 12 steps, towards 0.12 eV/Å. Atoms tagged 0 stayed where the potentials put them, and those tagged 2 moved as one body. A threshold shift is the vacuum step of a blank, which is the same stack with a layer of HfO₂, less this stack's. The learned potential is poor for open 4f shells, so it melted Y in place of Eu, and only the DFT relaxation tells the two apart. There Eu is trivalent, with its 4f electrons held in the core, so their levels are left out of the gap. Our DFT code has no PAW file of Eu, Gd or Yb with 4f in the core, so VASP calculated these cells. The undoped ones are our DFT code's.", "check_against_measurements": "This method missed its check: for six elements, differences between mean shifts were 0.32 V off, where 0.25 was allowed and predicting no change gives 0.44. That supports a large change's direction, and not its size. The other quantities are unchecked. No measured shift was compared for Eu. No measured shift was compared for Pa.", "limits": "There is no silicon channel, gate metal or fixed charge, and the layer was put at the interface by hand. The potentials have no explicit long-range electrostatics. PET-MAD's energies favour large dipoles more than r²SCAN's do, so it probably exaggerates differences between layers. The slab's free faces can set its gap. The melt's height is fixed by an assumed volume for each oxide, which the added thickness mostly repeats.", "note": "This is one small glass. Its step scatters from glass to glass by 0.6 to 1.2 V, depending on the layer, so only the mean of many is a prediction. A state's shares are of its weight inside VASP's PAW spheres, and another division would give other shares.", "zero_of_the_shifts": "The blank only adds HfO₂ to HfO₂, which should shift nothing, yet its vacuum step lies 0.26 ± 0.05 V from that of the stack with no layer, for an unknown cause. So the zero of these shifts is unsure by about that much, and those from the blank were mostly more negative than the measured ones.", "threshold_shift_of_all_cells_V": {"mean": -0.34, "standard_error": 0.055, "cells": 128, "mean_from_the_stack_with_no_layer": -0.075}, "r2SCAN": {"vacuum_step_hafnia_less_silica_eV": -0.889, "slab_gap_eV": 3.031, "highest_filled_state_shares": {"O": 0.94, "Si": 0.0, "Hf": 0.06, "Pa": 0.01, "Eu": 0.0}, "lowest_empty_state_shares": {"O": 0.02, "Si": 0.0, "Hf": 0.02, "Pa": 0.95, "Eu": 0.0}, "threshold_shift_V": -0.704, "largest_force_left_eV_per_angstrom": 0.08, "dopants": {"Eu": {"effective_coordination_number": 5.21, "oxygen_bond_angstrom": 2.29, "share_of_its_oxygens_on_Si": 0.2, "share_of_its_oxygens_on_Hf": 0.5}, "Pa": {"effective_coordination_number": 5.58, "oxygen_bond_angstrom": 2.192, "share_of_its_oxygens_on_Si": 0.1, "share_of_its_oxygens_on_Hf": 0.69}}, "Si_O_Si_bridges": 45, "oxygens_on_one_Si": 6, "O_O_bonds": 0}, "structure_from_the_learned_potentials": {"cell_angstrom": [10.5, 10.5, 30.0], "elements": "O O O Si O O Si O O Si Si Si O O Si Si O Si O Si O Si Si Si O O Si O Si O O O Si Si O O Si O O Si O O Si O O O O O O O O O O Si O Si Si O O Si O O O O O O O O Si O O O O O O O Hf Hf Hf Hf Hf Hf O Hf O Hf O O O O Hf O Hf O O O Hf O O Hf O O O O O O Hf Hf O O O O Hf Hf O O O O O O O O O O Hf O O O O O Hf Hf Hf Hf O Hf O Hf O O O O O Hf O O O Pa O Pa Pa O O Eu O O O O O Pa Pa O Eu O O O O Pa O O", "tags": "10010000100000111011110111110010001010000100001011110011000110000111010121122221211111121222112222112211111121212121211121222121221122221212122111111111111111111111111111", "positions_angstrom": [[0.165, 1.821, 12.019], [1.394, 6.51, 7.685], [8.62, 4.161, 5.428], [0.692, 6.585, 13.0], [8.257, 10.079, 8.968], [5.277, 7.773, 5.9], [3.845, 8.242, 6.468], [9.301, 0.424, 6.866], [5.058, 8.479, 10.308], [4.896, 7.31, 9.178], [1.675, 0.043, 9.054], [8.517, 4.153, 8.556], [9.757, 8.275, 7.599], [2.667, 0.768, 8.017], [8.328, 9.43, 10.456], [6.683, 2.98, 11.521], [5.315, 2.503, 12.281], [6.628, 7.547, 6.754], [4.146, 6.156, 10.098], [1.527, 0.875, 12.089], [4.004, 2.027, 10.092], [5.865, 8.586, 11.708], [4.367, 3.67, 6.471], [6.21, 5.819, 12.747], [9.437, 10.308, 11.215], [9.879, 6.144, 12.07], [9.368, 6.433, 10.547], [1.284, 4.297, 18.937], [2.022, 5.938, 6.303], [6.277, 7.185, 8.321], [7.024, 9.706, 11.382], [3.202, 4.806, 6.336], [3.911, 0.792, 7.006], [8.727, 9.536, 7.517], [6.437, 2.793, 9.902], [3.847, 7.892, 8.072], [9.222, 1.102, 12.199], [3.892, 2.138, 6.048], [4.679, 3.568, 8.06], [0.535, 7.675, 8.406], [0.061, 2.708, 6.597], [6.841, 4.52, 12.0], [7.195, 4.681, 6.098], [7.486, 8.92, 6.686], [1.434, 8.998, 8.65], [0.747, 5.16, 5.586], [6.622, 7.145, 11.933], [3.81, 9.864, 6.225], [0.199, 6.867, 9.751], [7.987, 2.116, 11.891], [1.537, 9.521, 18.899], [5.242, 9.094, 13.077], [7.202, 4.192, 7.636], [10.064, 4.243, 6.248], [8.537, 7.836, 10.386], [3.453, 5.722, 11.559], [5.148, 2.332, 8.989], [7.341, 6.294, 6.037], [0.371, 0.977, 8.852], [3.834, 2.636, 11.582], [1.914, 0.133, 10.668], [2.702, 7.331, 5.713], [9.688, 4.899, 7.699], [8.979, 2.593, 8.673], [5.714, 4.137, 5.62], [0.385, 8.028, 13.684], [3.253, 4.13, 11.423], [8.577, 5.122, 9.906], [9.943, 1.676, 7.721], [4.568, 5.88, 12.759], [5.21, 1.019, 8.002], [2.074, 6.437, 12.059], [9.987, 0.801, 24.572], [0.653, 8.842, 16.286], [9.745, 2.744, 17.846], [1.238, 3.194, 22.556], [2.99, 4.611, 23.037], [1.238, 1.949, 24.144], [8.244, 7.193, 24.147], [10.067, 5.666, 19.187], [6.49, 4.612, 23.037], [6.371, 5.574, 19.107], [2.702, 5.602, 17.035], [8.397, 8.334, 20.376], [8.978, 7.177, 15.651], [2.95, 0.288, 19.31], [3.053, 4.335, 20.813], [8.249, 8.443, 22.564], [8.867, 7.287, 18.566], [1.239, 5.722, 22.757], [9.99, 9.857, 23.05], [1.241, 8.443, 22.564], [1.289, 2.888, 20.43], [10.053, 1.776, 20.508], [9.994, 8.49, 24.526], [2.989, 8.492, 24.52], [8.239, 1.946, 24.142], [2.987, 3.244, 24.512], [7.226, 3.644, 16.54], [2.939, 5.658, 19.122], [9.988, 3.242, 24.517], [4.738, 0.473, 22.753], [1.246, 6.871, 18.792], [9.954, 9.522, 20.897], [6.364, 4.322, 20.826], [4.66, 1.574, 18.71], [1.188, 8.309, 20.405], [10.472, 9.846, 14.698], [4.741, 5.726, 22.749], [10.267, 5.292, 17.008], [6.487, 3.243, 24.508], [10.072, 4.308, 20.846], [2.987, 9.86, 23.046], [4.716, 8.144, 20.427], [2.994, 6.049, 24.565], [4.781, 4.723, 15.705], [8.241, 0.47, 22.758], [6.473, 9.572, 20.937], [2.892, 2.598, 16.233], [0.114, 1.104, 15.904], [2.989, 0.803, 24.568], [6.857, 6.295, 17.151], [1.237, 0.471, 22.759], [4.736, 3.199, 22.554], [6.489, 9.86, 23.045], [4.787, 4.215, 18.732], [6.491, 6.049, 24.564], [1.675, 1.781, 18.648], [8.245, 3.194, 22.556], [8.242, 5.722, 22.753], [6.252, 0.271, 19.289], [4.693, 2.957, 20.425], [4.738, 1.949, 24.138], [4.742, 7.196, 24.143], [9.99, 6.047, 24.569], [9.991, 4.609, 23.041], [10.007, 6.998, 20.727], [1.241, 7.194, 24.148], [3.011, 1.76, 20.784], [6.492, 8.491, 24.517], [2.984, 7.073, 20.616], [4.74, 8.448, 22.561], [6.487, 0.803, 24.566], [7.891, 8.251, 17.011], [7.653, 9.434, 18.671], [0.804, 5.635, 14.334], [6.4, 1.746, 20.7], [1.23, 6.914, 16.158], [9.321, 3.34, 15.074], [1.074, 2.901, 16.883], [8.413, 1.748, 16.354], [8.862, 0.434, 13.654], [6.567, 7.083, 20.394], [5.045, 2.838, 16.758], [2.798, 1.804, 12.445], [6.359, 1.283, 15.621], [4.647, 6.795, 18.671], [1.286, 10.474, 13.386], [8.215, 4.679, 19.02], [8.479, 5.167, 15.627], [8.357, 2.811, 20.233], [3.022, 9.577, 20.977], [6.69, 10.04, 14.394], [7.506, 1.594, 18.362], [6.741, 5.91, 14.268], [4.632, 9.537, 18.953], [8.496, 9.85, 15.863], [4.863, 6.652, 15.957], [6.118, 8.522, 15.963], [3.161, 7.621, 15.365]]}, "structure_after_r2SCAN": {"cell_angstrom": [10.5, 10.5, 30.0], "elements": "O O O Si O O Si O O Si Si Si O O Si Si O Si O Si O Si Si Si O O Si O Si O O O Si Si O O Si O O Si O O Si O O O O O O O O O O Si O Si Si O O Si O O O O O O O O Si O O O O O O O Hf Hf Hf Hf Hf Hf O Hf O Hf O O O O Hf O Hf O O O Hf O O Hf O O O O O O Hf Hf O O O O Hf Hf O O O O O O O O O O Hf O O O O O Hf Hf Hf Hf O Hf O Hf O O O O O Hf O O O Pa O Pa Pa O O Eu O O O O O Pa Pa O Eu O O O O Pa O O", "tags": "10010000100000111011110111110010001010000100001011110011000110000111010121122221211111121222112222112211111121212121211121222121221122221212122111111111111111111111111111", "positions_angstrom": [[0.27, 1.777, 12.036], [1.394, 6.51, 7.685], [8.62, 4.161, 5.428], [0.762, 6.402, 12.85], [8.257, 10.079, 8.968], [5.277, 7.773, 5.9], [3.845, 8.242, 6.468], [9.301, 0.424, 6.866], [5.047, 8.536, 10.231], [4.896, 7.31, 9.178], [1.675, 0.043, 9.054], [8.517, 4.153, 8.556], [9.757, 8.275, 7.599], [2.667, 0.768, 8.017], [8.346, 9.424, 10.456], [6.753, 2.907, 11.472], [5.413, 2.395, 12.256], [6.628, 7.547, 6.754], [4.238, 6.126, 10.102], [1.618, 0.814, 12.085], [4.033, 1.983, 10.099], [5.826, 8.532, 11.63], [4.367, 3.67, 6.471], [6.282, 5.763, 12.654], [9.466, 10.295, 11.199], [9.91, 5.993, 11.986], [9.369, 6.406, 10.508], [1.517, 3.913, 18.626], [2.022, 5.938, 6.303], [6.277, 7.185, 8.321], [7.047, 9.64, 11.437], [3.202, 4.806, 6.336], [3.911, 0.792, 7.006], [8.727, 9.536, 7.517], [6.477, 2.738, 9.864], [3.847, 7.892, 8.072], [9.317, 1.084, 12.196], [3.892, 2.138, 6.048], [4.679, 3.568, 8.06], [0.535, 7.675, 8.406], [0.061, 2.708, 6.597], [6.867, 4.461, 11.894], [7.195, 4.681, 6.098], [7.486, 8.92, 6.686], [1.434, 8.998, 8.65], [0.747, 5.16, 5.586], [6.608, 7.091, 11.795], [3.81, 9.864, 6.225], [0.203, 6.851, 9.736], [8.09, 2.104, 11.862], [1.739, 9.148, 18.609], [5.126, 8.951, 12.978], [7.202, 4.192, 7.636], [10.064, 4.243, 6.248], [8.575, 7.833, 10.397], [3.541, 5.648, 11.534], [5.148, 2.332, 8.989], [7.341, 6.294, 6.037], [0.371, 0.977, 8.852], [3.913, 2.557, 11.604], [1.971, 0.128, 10.643], [2.702, 7.331, 5.713], [9.688, 4.899, 7.699], [8.979, 2.593, 8.673], [5.714, 4.137, 5.62], [0.453, 7.838, 13.524], [3.366, 4.058, 11.428], [8.542, 5.132, 9.877], [9.943, 1.676, 7.721], [4.64, 5.821, 12.755], [5.21, 1.019, 8.002], [2.132, 6.343, 11.918], [10.218, 0.326, 24.215], [0.89, 8.587, 16.095], [9.913, 2.382, 17.622], [1.468, 2.719, 22.199], [3.221, 4.136, 22.681], [1.468, 1.474, 23.787], [8.474, 6.718, 23.79], [10.281, 5.25, 18.889], [6.72, 4.137, 22.68], [6.597, 5.156, 18.81], [2.965, 5.3, 16.731], [8.625, 7.904, 20.067], [9.284, 6.804, 15.498], [3.17, -0.117, 18.991], [3.278, 3.89, 20.476], [8.48, 7.968, 22.208], [9.074, 6.871, 18.289], [1.47, 5.247, 22.4], [10.221, 9.382, 22.693], [1.472, 7.968, 22.207], [1.517, 2.454, 20.098], [10.287, 1.362, 20.187], [10.224, 8.015, 24.17], [3.22, 8.017, 24.163], [8.47, 1.471, 23.785], [3.218, 2.769, 24.156], [7.441, 3.26, 16.272], [3.168, 5.231, 18.799], [10.219, 2.767, 24.161], [4.969, -0.002, 22.396], [1.443, 6.48, 18.434], [10.182, 9.072, 20.557], [6.599, 3.87, 20.48], [4.881, 1.168, 18.418], [1.412, 7.891, 20.068], [10.616, 9.561, 14.569], [4.972, 5.251, 22.392], [10.477, 4.885, 16.737], [6.717, 2.768, 24.151], [10.298, 3.863, 20.499], [3.218, 9.385, 22.689], [4.936, 7.729, 20.091], [3.225, 5.574, 24.209], [5.082, 4.418, 15.402], [8.472, -0.006, 22.401], [6.681, 9.125, 20.596], [3.026, 2.284, 15.86], [0.268, 0.799, 15.747], [3.219, 0.328, 24.212], [7.094, 5.915, 16.874], [1.467, -0.004, 22.402], [4.967, 2.724, 22.197], [6.719, 9.385, 22.689], [4.985, 3.833, 18.446], [6.721, 5.574, 24.208], [1.941, 1.424, 18.305], [8.475, 2.719, 22.199], [8.472, 5.247, 22.397], [6.466, -0.142, 18.988], [4.916, 2.516, 20.108], [4.968, 1.474, 23.781], [4.973, 6.72, 23.787], [10.22, 5.572, 24.213], [10.221, 4.134, 22.685], [10.25, 6.563, 20.407], [1.471, 6.719, 23.791], [3.227, 1.321, 20.465], [6.722, 8.016, 24.161], [3.21, 6.641, 20.245], [4.971, 7.973, 22.205], [6.717, 0.328, 24.209], [8.089, 7.869, 16.766], [7.892, 9.037, 18.393], [0.933, 5.414, 14.137], [6.628, 1.312, 20.382], [1.367, 6.622, 15.977], [9.572, 3.031, 14.924], [1.234, 2.602, 16.601], [8.62, 1.382, 16.104], [8.975, 0.384, 13.638], [6.782, 6.656, 20.069], [5.175, 2.467, 16.428], [2.883, 1.738, 12.487], [6.53, 0.91, 15.439], [4.89, 6.392, 18.328], [1.389, 10.301, 13.283], [8.433, 4.288, 18.721], [8.625, 4.827, 15.439], [8.589, 2.399, 19.901], [3.259, 9.131, 20.627], [6.815, 9.694, 14.176], [7.745, 1.176, 18.104], [6.919, 5.847, 14.125], [4.852, 9.134, 18.634], [8.706, 9.481, 15.638], [4.978, 6.333, 15.783], [6.306, 8.177, 15.796], [3.261, 7.325, 15.211]]}, "run_times": ["melt and quench of 2 cells with the learned potential PET-MAD, 64 runs (170 atoms): 2,748 to 5,863 s each on 4 vCPUs (AMD EPYC, Intel Xeon).", "r²SCAN relaxation in VASP, 128 runs (170 atoms): 1,240 to 6,112 s each on 16 vCPUs (AMD EPYC, Intel Xeon).", "HSE06 single point in VASP, 4 runs (170 atoms): 1,778 to 3,280 s each on 16 vCPUs (AMD EPYC)."]}